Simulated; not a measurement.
{"formula": "ZnNiF5", "space_group": "C2/c", "property": "magnetic ground state among collinear orders", "method": {"name": "r²SCAN+U (U = 2.4 eV on Ni)", "program": "dft", "known_error": "On oxides and halides with a U in our tests, it told rightly whether a magnet has a net moment or is an antiferromagnet in 158 of 184, missed measured ordered moments by 0.3 μB on average, and gave an order to 10 of 11 that really have none. Its competing phases and elements may have used any of our builds. Put on one zero, their energies agreed within 0.13 meV per atom in nine of ten, but about one magnetic run in fifty ended in another state."}, "notes": ["The moments are spins alone, and a site's is that within a sphere whose radius is about 0.4 of its atom's shortest bond.", "A label such as F3 counts that element's sites, in the structure's order.", "In our tests on five chlorides and bromides, the gap in r²SCAN with a U was up to 1.5 eV too narrow. We have tested no fluoride, whose gap may be several eV too narrow."], "caution": "Some of these results are doubtful; see the notes after them.", "structure": {"cell": {"a": 8.379, "b": 5.846, "c": 7.504, "beta": 117.64}, "sites": [["Zn", "4e", 0, 0.4667, 0.25], ["Ni", "4a", 0, 0, 0], ["F", "4e", 0, 0.123, 0.25], ["F", "8f", 0.0352, 0.2993, 0.9596], ["F", "8f", 0.239, 0.0482, 0.64]], "relaxed_in": "r²SCAN+U (U = 2.4 eV on Ni)", "starting_structure": "a calculated one from the Materials Project"}, "values": {"magnetic_order": "antiferromagnetic", "kind_of_order_is_decided_in_this_method": true, "net_moment_μB_per_formula_unit": 0.0, "site_moments_μB": {"Ni": [0.97, -0.97], "F3": [0.03, -0.03]}, "list_of_orders": [{"order": "the ground state's order (spins opposed in all of the Ni–Ni pairs at 3.75 Å, none at 5.06 Å and none at 5.86 Å)", "energy_meV_per_magnetic_atom": -23}, {"order": "spins opposed in all of the Ni–Ni pairs at 3.75 Å, half at 5.06 Å and none at 5.86 Å", "energy_meV_per_magnetic_atom": -21}, {"order": "spins opposed in all of the Ni–Ni pairs at 3.75 Å, half at 5.06 Å and all at 5.86 Å", "energy_meV_per_magnetic_atom": -21}, {"order": "spins opposed in all of the Ni–Ni pairs at 3.75 Å, all at 5.06 Å and none at 5.86 Å", "energy_meV_per_magnetic_atom": -21}, {"order": "parallel spins", "energy_meV_per_magnetic_atom": 0}]}, "ground_state": {"method": "r²SCAN+U", "program": "dft", "energy_above_hull_meV_per_atom": 31}, "notes_on_the_results": {"notes": ["By their coarse meshes of k-points, the list's energies can be several meV off.", "In a separate calculation of its elastic constants at 0 K, a strain lowered the structure's energy, so it came out mechanically unstable. These values are for it undistorted.", "Spins are opposed in all of the Ni–Ni pairs at 3.75 Å and in none at 5.06 Å. The spins form alternating (1 0 −1) layers, 3.4 Å apart.", "This is the lowest state found from ten collinear starts. The list's distances and energies, per Ni, are from rougher runs with fewer k-points, on the structure relaxed from parallel spins. With the two compared states relaxed and with the full k-points, this state lies 24 meV per Ni below parallel spins. The list leaves out further states, from −11.1 up.", "The electrons with a U may settle in several states, and this is the lowest that a search found in this cell. A run that starts from free atoms' orbitals, with high parallel spins, ends instead in another insulating state with moments of 2.2 μB. That lies 20 meV per atom above the lowest state that a search of the orbitals finds, with both on a starting guess that a learned potential had relaxed and DFT hadn't."]}}